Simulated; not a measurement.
{"formula": "Tm3Ru2Ge3", "space_group": "Cmcm", "property": "Mössbauer parameters", "of": {"nucleus": "99Ru"}, "method": {"name": "r²SCAN", "program": "our DFT code", "known_error": "In our tests its isomer shifts missed 11 measured ones by 0.06 mm/s on average, of a range of 1.9."}, "notes": ["The parameters are for atoms at rest. Velocities are for the γ ray of 89.4 keV. The coupling is eQVzz, for the excited level's tabulated quadrupole moment Q of +231 mb (Stone, IAEA, INDC(NDS)-0833, 2021).", "The isomer shift is against Ru metal, from the density at the nucleus by a straight line that is fitted to the measured shifts of 11 sites. Four of those are complex ions, which we calculated in salts of our own choice. We haven't compared this nucleus's calculated couplings with measured ones. Any hyperfine field from the 4f moments of Tm is left out.", "The remaining notes are on the crystal's structure and ground state.", "Tm is calculated as trivalent, with its 4f electrons held in the core, so their moment and levels are left out. Its PAW file is pslibrary's, regenerated with an added f projector that was set by agreement with VASP."], "structure": {"cell": {"a": 4.213, "b": 10.652, "c": 13.734}, "sites": [["Tm", "4c", 0, 0.148, 0.25], ["Tm", "8f", 0, 0.4214, 0.1125], ["Ru", "8f", 0, 0.2871, 0.5827], ["Ge", "4c", 0, 0.8384, 0.25], ["Ge", "8f", 0, 0.1152, 0.0407]], "relaxed_in": "r²SCAN", "starting_structure": "a calculated one from the Materials Project"}, "values": {"sites": {"Ru": {"isomer_shift_mm_per_s": -0.37, "quadrupole_coupling_mm_per_s": -0.47, "Vzz_1e21_V_per_m2": -6.08, "asymmetry": 0.55, "Vzz_axis": "at 62° to its shortest bond (to Ge)"}}}, "ground_state": {"method": "r²SCAN", "program": "our DFT code", "energy_above_hull_meV_per_atom": 0, "magnetic_order_without_4f_moments": "none"}, "notes_on_the_results": {"notes": ["By Löwdin's projections, Ru's d orbitals hold 7.48 electrons, and dxy + dx²−y² − (dxz + dyz)/2 − dz² is −0.12, with z along the axis of Vzz. These counts move charge from anions to cations, so they compare only between sites with like neighbours, and to about 0.03 electron. A positive imbalance makes Vzz more positive, but uneven p orbitals, which aren't counted, often outweigh it."]}, "run_times": {"this_property": ["Our DFT code, r²SCAN single point with electric field gradients, 2 runs (16 atoms): 18 s (288 k-points) and 28 s (648 k-points) on 16 vCPUs (AMD EPYC).", "Our DFT code, r²SCAN single point (16 atoms, 288 k-points): 24 s on 16 vCPUs (AMD EPYC).", "Together these used 19 vCPU-minutes."]}}